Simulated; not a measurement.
{"formula": "LaAlO3", "space_group": "R-3c", "property": "a dopant's or impurity's charge states, levels and formation energy", "of": {"defect": "interstitial N"}, "series": ["Guests between the atoms in LaAlO3 (R-3c)", "N between the atoms in different crystals"], "results": {"r²SCAN": {"method": {"name": "r²SCAN supercell at one k-point, searched from several starting structures in PBEsol, with more supplied afterwards, corrected for its size, and set against HSE06's band edges, with the energies of the states that are stable or nearly so from a larger supercell of 200 atoms", "program": "VASP 6.6.1 for the supercells and the alignment of the band edges, and our DFT code for the host's permittivities, gap in HSE06 and competing phases, with our own scripts for the search, the relaxations and the size correction", "known_error": "As it's run here, against 10 measured levels of interstitials (all in Si or Ge), this method was 0.08 eV off on average, or 7% of the gap (18% at worst), where guessing mid-gap is 27% off. Any that it didn't find in the gap (2) count as at its edge. That passed our mark. The tests of the method as it's run here weren't blind: the calculation, and our rules for which values count, were refined after results on those cases had been seen, though nothing was fitted to them. Formation energies were checked only for 8 interstitial 3d metals in Si, and were 0.43 eV (16%) from measured ones on average, and mostly too low.", "formation_energies": "They are VASP's, all raised by 0.11 eV, which is our DFT code's difference from it on single points at a charge of −1, each with its own elements. That is because VASP's PAW files here are lighter. At a charge of +3 the shifted energy still lies about 0.16 eV above our DFT code's."}, "values": {"host_band_gap_in_HSE06_eV": 5.32, "stable_charges": [3, 2, 1, 0, -1, -3], "further_charges_may_be_stable": true, "transition_levels": [{"charges": "+3/+2", "above_valence_band_eV": 0.84, "below_conduction_band_eV": 4.47}, {"charges": "+2/+1", "above_valence_band_eV": 1.75, "below_conduction_band_eV": 3.57}, {"charges": "+1/0", "above_valence_band_eV": 1.75, "below_conduction_band_eV": 3.57}, {"charges": "0/-1", "above_valence_band_eV": 2.65, "below_conduction_band_eV": 2.67}, {"charges": "-1/-3", "above_valence_band_eV": 4.13, "below_conduction_band_eV": 1.19}], "formation_energy_with_fermi_level_at_valence_band_top_eV": {"+3": 2.54, "+2": 3.38, "+1": 5.12, "0": 6.87, "-1": 9.53, "-3": 17.78}, "formation_energy_with_fermi_level_in_mid_gap_eV": 6.87, "growth_for_these_energies": {"favours_the_defect": "most", "chemical_potentials_from_elements_at_0_K_eV": {"N": -1.03}, "in_equilibrium_with": ["N₂ gas at 1000 K and 1 bar"]}, "unpaired_electrons": {"+3": 0, "+2": 1, "+1": 0, "0": 1, "-1": 0, "-3": 0}, "capture_of_a_carrier": {"charge_before": 0, "captures": "electron", "zero_phonon_line_eV": 2.67, "relaxation_energy_eV": 1.15, "mean_phonon_energy_meV": 82, "huang_rhys_factor": 14.0, "classical_barrier_to_nonradiative_capture_eV": 0.5, "emission_peak_if_radiative_eV": 1.51, "emission_width_at_300_K_eV": 0.76}}, "bader_charges": {"method": "Bader's partition of r²SCAN's density in our DFT code, on VASP's structures and spins, in units of e. They are usually much smaller than formal charges.", "by_the_cell's_charge": {"+3": {"guest": 0.31, "nearest_neighbours": [{"element": "O", "count": 3, "mean_charge": -0.95, "in_the_perfect_crystal": -1.58}]}, "+2": {"guest": 0.1, "nearest_neighbours": [{"element": "O", "count": 2, "mean_charge": -0.93, "in_the_perfect_crystal": -1.58}]}, "+1": {"guest": -0.21, "nearest_neighbours": [{"element": "O", "count": 2, "mean_charge": -1.08, "in_the_perfect_crystal": -1.58}]}, "0": {"guest": -0.69, "nearest_neighbours": [{"element": "O", "count": 1, "mean_charge": -0.93, "in_the_perfect_crystal": -1.58}]}, "−1": {"guest": -1.12, "nearest_neighbours": [{"element": "O", "count": 1, "mean_charge": -1.03, "in_the_perfect_crystal": -1.58}]}, "−3": {"guest": -2.07, "nearest_neighbours": [{"element": "La", "count": 4, "mean_charge": 2.06, "in_the_perfect_crystal": 2.15}, {"element": "Al", "count": 2, "mean_charge": 2.58, "in_the_perfect_crystal": 2.6}]}}}, "second_code": {"method": "Our DFT code repeated the stable states in r²SCAN as single points on VASP's structures and spins, with its own PAW files and its own energies of the elements. It then searched each for a lower electronic state, with the spin free and the atoms held. The structures, the band edges, any change in a larger supercell and any hydrogen-like estimate are taken from the first calculation, so those aren't checked.", "levels_above_valence_band": {"(+3/+2)": {"VASP_eV": 0.84, "dft_eV": 0.89, "difference_as_percent_of_the_gap": 0.9}, "(+2/+1)": {"VASP_eV": 1.75, "dft_eV": 1.82, "difference_as_percent_of_the_gap": 1.3}, "(+1/0)": {"VASP_eV": 1.75, "dft_eV": 1.77, "difference_as_percent_of_the_gap": 0.4}, "(0/−1)": {"VASP_eV": 2.65, "dft_eV": 2.67, "difference_as_percent_of_the_gap": 0.3}, "(−1/−3)": {"VASP_eV": 4.13, "dft_eV": 4.12, "difference_as_percent_of_the_gap": -0.1}}, "formation_energy_from_the_elements_in_mid_gap": {"VASP_eV": 5.73, "dft_eV": 5.84, "difference_as_percent": 1.8}, "search_by_charge": {"+3": "It found no state more than 0.05 eV lower.", "+2": "It found no state more than 0.05 eV lower.", "+1": "It found no state more than 0.05 eV lower.", "0": "It found no state more than 0.05 eV lower.", "−1": "It found no state more than 0.05 eV lower.", "−3": "It found no state more than 0.05 eV lower."}}, "g0w0": {"method": "Our DFT code ran G₀W₀ from r²SCAN, without spin–orbit coupling, on the host's own cell, with a k-mesh of 3×3×3, and on the defect's closed shells, with the supercell's 80 sites and one k-point. A closed shell's quasiparticle gives the level with the atoms held, and our own code corrects that for the cell's size, taking its charge as a point. VASP's energy of the relaxation that follows is added where an electron leaves, and subtracted where one arrives. A level that takes several electrons at once is the mean of its steps. These levels weren't converged in the cell's size or checked against measurements, and a d or f level can depend strongly on the functional from which G₀W₀ starts.", "host's_gap_eV": 5.89, "levels": {"(+3/+2)": {"r²SCAN's_level_as_percent_of_HSE06's_gap": 16, "G₀W₀'s_level_above_its_valence_band_eV": 1.35, "as_percent_of_its_gap": 23, "steps": [{"from_charge": 3, "to_charge": 2, "G₀W₀'s_level_with_the_atoms_held_eV": 5.78, "r²SCAN's_relaxation_energy_eV": 4.38, "change_in_a_larger_supercell_eV": -0.05}]}, "(+2/+1)": {"r²SCAN's_level_as_percent_of_HSE06's_gap": 33, "G₀W₀'s_level_above_its_valence_band_eV": 1.82, "as_percent_of_its_gap": 31, "steps": [{"from_charge": 1, "to_charge": 2, "G₀W₀'s_level_with_the_atoms_held_eV": 0.84, "r²SCAN's_relaxation_energy_eV": 0.93, "change_in_a_larger_supercell_eV": 0.06}]}, "(0/−1)": {"r²SCAN's_level_as_percent_of_HSE06's_gap": 50, "G₀W₀'s_level_above_its_valence_band_eV": 2.87, "as_percent_of_its_gap": 49, "steps": [{"from_charge": -1, "to_charge": 0, "G₀W₀'s_level_with_the_atoms_held_eV": 1.81, "r²SCAN's_relaxation_energy_eV": 1.14, "change_in_a_larger_supercell_eV": -0.08}]}}}}, "HSE06": {"method": {"name": "HSE06 supercell at one k-point, with the atoms relaxed from where r²SCAN left them after a search in PBEsol, and from the structures that were supplied afterwards, and corrected for its size, with r²SCAN's changes of energy in a larger supercell of 200 atoms", "program": "Our DFT code, after the semilocal runs in VASP 6.6.1, with our own scripts for the search, the relaxations and the size correction", "known_error": "As it's run here, against 9 measured levels of interstitials (all in Si or Ge), this method was 0.13 eV off on average, or 12% of the gap (28% at worst), where guessing mid-gap is 26% off. Any that it didn't find in the gap (2) count as at its edge. That missed our pass mark, since it lacked over a fifth of the levels. It gave no value for 1 more. The tests of the method as it's run here weren't blind: the calculation, and our rules for which values count, were refined after results on those cases had been seen, though nothing was fitted to them."}, "values": {"host_band_gap_eV": 5.48, "stable_charges": [3, 2, 0, -1, -3], "further_charges_may_be_stable": true, "transition_levels": [{"charges": "+3/+2", "above_valence_band_eV": 1.22, "below_conduction_band_eV": 4.26}, {"charges": "+2/0", "above_valence_band_eV": 1.83, "below_conduction_band_eV": 3.65}, {"charges": "0/-1", "above_valence_band_eV": 2.67, "below_conduction_band_eV": 2.81}, {"charges": "-1/-3", "above_valence_band_eV": 4.17, "below_conduction_band_eV": 1.31}], "capture_of_a_carrier": {"charge_before": 0, "captures": "electron", "zero_phonon_line_eV": 2.81, "relaxation_energy_eV": 1.23, "mean_phonon_energy_meV": 90, "huang_rhys_factor": 13.6, "classical_barrier_to_nonradiative_capture_eV": 0.51, "emission_peak_if_radiative_eV": 1.58, "emission_width_at_300_K_eV": 0.81}}}, "DD-RSH-CAM": {"method": {"name": "DD-RSH-CAM supercell at one k-point, with the atoms relaxed from where r²SCAN left them after a search in PBEsol, and from the structures that were supplied afterwards, and corrected for its size, with r²SCAN's changes of energy in a larger supercell of 200 atoms", "program": "Our DFT code, after the semilocal runs in VASP 6.6.1, with our own scripts for the search, the relaxations and the size correction", "known_error": "As it's run here, against 9 measured levels of interstitials (all in Si or Ge), this method was 0.23 eV off on average, or 20% of the gap (54% at worst), and mostly too high, where guessing mid-gap is 26% off. Any that it didn't find in the gap (2) count as at its edge. That missed our pass mark, since it lacked over a fifth of the levels. It gave no value for 1 more. The tests of the method as it's run here weren't blind: the calculation, and our rules for which values count, were refined after results on those cases had been seen, though nothing was fitted to them."}, "values": {"host_band_gap_eV": 6.42, "stable_charges": [3, 2, 0, -1, -3], "further_charges_may_be_stable": true, "transition_levels": [{"charges": "+3/+2", "above_valence_band_eV": 2.0, "below_conduction_band_eV": 4.42}, {"charges": "+2/0", "above_valence_band_eV": 2.55, "below_conduction_band_eV": 3.87}, {"charges": "0/-1", "above_valence_band_eV": 3.52, "below_conduction_band_eV": 2.89}, {"charges": "-1/-3", "above_valence_band_eV": 5.02, "below_conduction_band_eV": 1.4}], "capture_of_a_carrier": {"charge_before": -1, "captures": "hole", "zero_phonon_line_eV": 3.52, "relaxation_energy_eV": 1.36, "mean_phonon_energy_meV": 87, "huang_rhys_factor": 15.7, "classical_barrier_to_nonradiative_capture_eV": 0.86, "emission_peak_if_radiative_eV": 2.17, "emission_width_at_300_K_eV": 0.84}}}}, "agreement": "The functionals r²SCAN, HSE06 and DD-RSH-CAM agree that this defect can turn positive (a donor level) or negative (an acceptor level), but not on its charges: in r²SCAN it is stable at a charge of +3, +2, +1, 0, −1 and −3; in HSE06 and DD-RSH-CAM at +3, +2, 0, −1 and −3. A level counts here however deep it is, and needn't dope the crystal. Further charges may be stable in each. Of the levels that can be compared, (+3/+2) differs most: r²SCAN, HSE06 and DD-RSH-CAM put it 16%, 22% and 31% of the way up their gaps, and differ by 15% of the gap. These results aren't independent: they share the structures that were supplied, the hybrids otherwise start from r²SCAN's structures and spins, or from each other's, and try no other charge, and r²SCAN takes HSE06's band edges.", "formation_energy_from_the_elements_in_mid_gap": {"about": "The guest comes from its element at 0 K, and any atom that it replaces returns to its own, so no compound limits their chemical potentials. The Fermi level is in the middle of HSE06's gap, and each method has its own lowest charge there. The elements have r²SCAN's structures and magnetic orders in each method, but for weak moments and moves worth under 0.05 eV, and any change that r²SCAN found in a larger supercell is added in each. Unless it's noted otherwise, the r²SCAN and rev-vdW-DF2 values are VASP's, shifted by our DFT code's difference from it on single points in r²SCAN. The HSE06 value comes from the same code and supercells as its levels, with no dispersion forces. The rev-vdW-DF2 value comes from single points in VASP on r²SCAN's structures and spins, at each charge within 0.5 eV of the lowest in r²SCAN. HSE06's and rev-vdW-DF2's formation energies haven't been checked against measurements.", "r²SCAN": {"program": "VASP, shifted towards our DFT code", "charge": -1, "energy_eV": 5.84}, "HSE06": {"program": "our DFT code", "charge": -1, "energy_eV": 5.72, "by_charge_with_fermi_level_at_valence_band_top_eV": {"+3": 0.91, "+2": 2.13, "0": 5.79, "−1": 8.46, "−3": 16.8}}, "rev-vdW-DF2": {"program": "VASP, shifted towards our DFT code", "charge": -1, "energy_eV": 5.51}, "agreement": {"on_the_sign": "they agree", "spread_eV": 0.33, "spread_as_percent_of_the_mean_size": 6}}, "explaining_quantities": {"about": "These are for the first supercell, and the charges that came out stable, except those whose energy is only an estimate. Each functional relaxes from the last one's structure, and stops once it's predicted to gain under 8 meV more (16 in r²SCAN, after its first step), so distances may be a few hundredths of an Å off its own minimum, or still the last one's. One k-point can split bonds that should be equal, by as much as 6% for a soft centre in a narrow gap, and so a splitting of that size doesn't show a real distortion. A guest's move off its site may be false too. Orbitals are Kohn–Sham ones at the supercell's one k-point, which misses the band edges, and count from that functional's own valence-band top with no correction for the cell's charge, so they aren't transition levels. The nearest atoms needn't all be bonded.", "host_band_edges_on_r²SCAN's_structure_with_the_mean_potentials_aligned": {"r²SCAN": {"valence_band_top_eV": 0.0, "conduction_band_bottom_eV": 4.39}, "HSE06": {"valence_band_top_eV": -0.78, "conduction_band_bottom_eV": 4.54}}, "host_static_permittivity_in_r²SCAN_principal_values": [26.1, 26.1, 29.2], "r²SCAN": {"moments_and_shares": "within VASP's atomic spheres", "by_charge": {"+3": {"nearest_atoms_Å": {"O": [1.39, 1.41, 1.46], "Al": [2.12]}, "largest_move_of_a_host_atom_Å": 0.57, "the_cell's_moment_μB": 0, "highest_filled_orbital": {"eV": -0.18, "percent_on_the_guest": 0}, "lowest_empty_orbital": {"eV": 4.4, "percent_on_the_guest": 14}}, "+2": {"nearest_atoms_Å": {"O": [1.36, 1.38], "Al": [2.35], "La": [2.36]}, "largest_move_of_a_host_atom_Å": 0.4, "the_cell's_moment_μB": 1, "moment_on_the_guest_μB": 0.38, "highest_filled_orbital": {"eV": 0.05, "percent_on_the_guest": 21}, "lowest_empty_orbital": {"eV": 1.43, "percent_on_the_guest": 38}}, "+1": {"nearest_atoms_Å": {"O": [1.46, 1.49], "La": [2.27, 2.32]}, "largest_move_of_a_host_atom_Å": 0.32, "the_cell's_moment_μB": 0, "highest_filled_orbital": {"eV": 0.93, "percent_on_the_guest": 38}, "lowest_empty_orbital": {"eV": 4.68, "percent_on_the_guest": 4}}, "0": {"nearest_atoms_Å": {"O": [1.34, 2.34], "Al": [1.83], "La": [2.39]}, "largest_move_of_a_host_atom_Å": 0.93, "the_cell's_moment_μB": 1, "moment_on_the_guest_μB": 0.43, "highest_filled_orbital": {"eV": 0.94, "percent_on_the_guest": 42}, "lowest_empty_orbital": {"eV": 2.38, "percent_on_the_guest": 43}}, "-1": {"nearest_atoms_Å": {"O": [1.43, 2.38], "Al": [1.83], "La": [2.34]}, "largest_move_of_a_host_atom_Å": 1.1, "the_cell's_moment_μB": 0, "highest_filled_orbital": {"eV": 1.53, "percent_on_the_guest": 43}, "lowest_empty_orbital": {"eV": 4.86, "percent_on_the_guest": 0}}, "-3": {"no_atom_moved_in_this_functional": true, "nearest_atoms_Å": {"Al": [1.91, 1.91], "La": [2.48, 2.54]}, "largest_move_of_a_host_atom_Å": 2.93, "the_cell's_moment_μB": 0, "highest_filled_orbital": {"eV": 1.13, "percent_on_the_guest": 22}, "lowest_empty_orbital": {"eV": 4.77, "percent_on_the_guest": 0}}}}, "HSE06": {"moments_and_shares": "Hirshfeld's and Voronoi's, in our DFT code", "by_charge": {"+3": {"nearest_atoms_Å": {"O": [1.38, 1.38, 1.41], "Al": [2.12]}, "largest_move_of_a_host_atom_Å": 0.6, "the_cell's_moment_μB": 0, "highest_filled_orbital": {"eV": -0.16, "percent_on_the_guest": 0}, "lowest_empty_orbital": {"eV": 5.72, "percent_on_the_guest": 2}}, "+2": {"nearest_atoms_Å": {"O": [1.33, 1.33], "Al": [2.34], "La": [2.37]}, "largest_move_of_a_host_atom_Å": 0.41, "the_cell's_moment_μB": 1, "moment_on_the_guest_μB": 0.44, "highest_filled_orbital": {"eV": 0.2, "percent_on_the_guest": 27}, "lowest_empty_orbital": {"eV": 2.95, "percent_on_the_guest": 42}}, "0": {"nearest_atoms_Å": {"O": [1.31, 2.36], "Al": [1.83], "La": [2.4]}, "largest_move_of_a_host_atom_Å": 0.92, "the_cell's_moment_μB": 1, "moment_on_the_guest_μB": 0.53, "highest_filled_orbital": {"eV": 0.99, "percent_on_the_guest": 46}, "lowest_empty_orbital": {"eV": 3.66, "percent_on_the_guest": 49}}, "-1": {"nearest_atoms_Å": {"O": [1.41], "Al": [1.83, 2.39], "La": [2.33]}, "largest_move_of_a_host_atom_Å": 1.1, "the_cell's_moment_μB": 0, "highest_filled_orbital": {"eV": 1.71, "percent_on_the_guest": 50}, "lowest_empty_orbital": {"eV": 5.99, "percent_on_the_guest": 0}}, "-3": {"nearest_atoms_Å": {"Al": [1.91, 1.91], "La": [2.46, 2.54]}, "largest_move_of_a_host_atom_Å": 2.95, "the_cell's_moment_μB": 0, "highest_filled_orbital": {"eV": 1.18, "percent_on_the_guest": 38}, "lowest_empty_orbital": {"eV": 5.92, "percent_on_the_guest": 1}}}}, "DD-RSH-CAM": {"moments_and_shares": "Hirshfeld's and Voronoi's, in our DFT code", "by_charge": {"+3": {"nearest_atoms_Å": {"O": [1.37, 1.37, 1.39], "Al": [2.11]}, "largest_move_of_a_host_atom_Å": 0.62, "the_cell's_moment_μB": 0, "highest_filled_orbital": {"eV": -0.17, "percent_on_the_guest": 1}, "lowest_empty_orbital": {"eV": 6.75, "percent_on_the_guest": 1}}, "+2": {"nearest_atoms_Å": {"O": [1.32, 1.32], "Al": [2.32], "La": [2.38]}, "largest_move_of_a_host_atom_Å": 0.41, "the_cell's_moment_μB": 1, "moment_on_the_guest_μB": 0.47, "highest_filled_orbital": {"eV": 0.17, "percent_on_the_guest": 26}, "lowest_empty_orbital": {"eV": 4.4, "percent_on_the_guest": 43}}, "0": {"nearest_atoms_Å": {"O": [1.3, 2.36], "Al": [1.83], "La": [2.4]}, "largest_move_of_a_host_atom_Å": 0.9, "the_cell's_moment_μB": 1, "moment_on_the_guest_μB": 0.55, "highest_filled_orbital": {"eV": 1.12, "percent_on_the_guest": 47}, "lowest_empty_orbital": {"eV": 5.07, "percent_on_the_guest": 49}}, "-1": {"nearest_atoms_Å": {"O": [1.41, 2.39], "Al": [1.83], "La": [2.34]}, "largest_move_of_a_host_atom_Å": 1.08, "the_cell's_moment_μB": 0, "highest_filled_orbital": {"eV": 1.92, "percent_on_the_guest": 52}, "lowest_empty_orbital": {"eV": 7.04, "percent_on_the_guest": 0}}, "-3": {"nearest_atoms_Å": {"Al": [1.91, 1.91], "La": [2.47, 2.54]}, "largest_move_of_a_host_atom_Å": 2.95, "the_cell's_moment_μB": 0, "highest_filled_orbital": {"eV": 1.38, "percent_on_the_guest": 50}, "lowest_empty_orbital": {"eV": 6.96, "percent_on_the_guest": 1}}}}}, "structure": {"host": {"relaxed_in": "r²SCAN", "relaxed_by": "our DFT code", "cell": {"a": 5.369, "c": 13.111}, "sites": [["La", "6a", 0, 0, 0.25], ["Al", "6b", 0, 0, 0], ["O", "18e", 0.47, 0, 0.25]], "starting_structure": "a measured one from the Crystallography Open Database"}, "defect_in_r²SCAN": {"supercell_vectors_Å": [[-5.369, 3.1, 8.74], [-5.369, -3.1, -8.74], [0.0, -6.199, 8.74]], "the_16_nearest_atoms_from_the_guest_by_charge_Å": {"+3": [["O", -1.22, -0.44, -0.49], ["O", -0.1, 0.26, 1.38], ["O", 0.16, 1.33, -0.58], ["Al", -1.49, 1.46, 0.4], ["La", 1.99, -0.5, -1.04], ["O", 1.63, -1.87, 1.28], ["La", -1.16, -2.12, 1.47], ["O", 0.31, -2.69, -0.91], ["Al", -1.06, -2.0, -1.96], ["Al", 1.65, -0.44, 2.46], ["O", 0.19, -0.95, -2.91], ["O", 2.75, 0.53, 1.27], ["O", -2.72, 0.73, 1.4], ["O", -2.36, 2.04, -0.99], ["O", -1.0, 2.88, 1.26], ["La", -1.13, 1.18, -3.08]], "+2": [["O", 1.01, -0.29, 0.85], ["O", -0.12, -0.95, -0.99], ["Al", 1.13, -2.06, 0.03], ["La", 1.17, 1.59, -1.29], ["La", -1.97, -0.26, 1.28], ["O", -1.84, 1.28, -1.05], ["O", -0.43, 2.13, 1.24], ["O", -0.4, -2.45, 1.1], ["Al", 0.96, 1.41, 2.25], ["Al", -1.77, -0.17, -2.21], ["O", 2.45, -1.25, -1.07], ["O", -0.28, 0.37, 3.23], ["Al", -1.68, 2.82, 0.02], ["O", -2.9, -1.16, -1.05], ["O", -0.41, 0.67, -3.21], ["O", 2.22, 2.2, 1.08]], "+1": [["O", 1.13, -0.3, 0.88], ["O", -0.07, -1.01, -1.1], ["La", 1.22, 1.44, -1.27], ["La", -1.9, -0.36, 1.27], ["Al", 1.14, -2.04, 0.01], ["O", -1.81, 1.23, -1.07], ["O", -0.38, 2.08, 1.24], ["O", -0.37, -2.49, 1.09], ["Al", 1.02, 1.31, 2.21], ["Al", -1.7, -0.25, -2.2], ["O", 2.53, -1.34, -1.09], ["Al", -1.63, 2.76, 0.01], ["O", -0.23, 0.3, 3.23], ["O", -2.86, -1.23, -1.06], ["O", 2.29, 2.17, 1.1], ["O", -0.39, 0.63, -3.27]], "0": [["O", 0.95, -0.94, -0.03], ["Al", 0.44, 1.44, 1.03], ["O", -0.79, 2.19, -0.25], ["La", -2.36, -0.31, -0.22], ["O", -0.99, 0.78, 2.15], ["Al", 0.48, -2.05, -1.39], ["O", 1.89, 1.87, -0.16], ["La", 0.43, 1.25, -2.34], ["O", -0.96, -1.12, -2.26], ["O", 1.68, 0.55, 2.17], ["La", 0.44, -1.92, 2.13], ["O", -0.8, -2.85, -0.24], ["O", 1.69, -0.96, -2.39], ["La", 3.25, -0.28, -0.2], ["O", -2.13, -1.73, 1.85], ["O", -2.18, 1.31, -2.43]], "-1": [["O", 1.04, -0.98, 0.11], ["Al", 0.37, 1.44, 1.08], ["La", -2.32, -0.25, -0.13], ["O", -0.86, 2.21, -0.15], ["Al", 0.44, -1.96, -1.28], ["La", 0.38, 1.27, -2.19], ["O", -1.05, 0.85, 2.26], ["O", -1.02, -1.11, -2.24], ["O", 1.86, 1.98, -0.06], ["La", 0.34, -1.78, 2.14], ["O", 1.62, 0.59, 2.24], ["O", -0.85, -2.75, -0.14], ["O", 1.64, -0.9, -2.31], ["La", 3.19, -0.2, -0.13], ["O", -2.21, -1.67, 1.96], ["O", -2.23, 1.36, -2.35]], "-3": [["Al", -1.4, 0.65, -1.13], ["Al", 1.3, -0.91, 1.07], ["La", 1.26, 2.13, -0.06], ["La", -1.29, 0.69, 2.08], ["La", 1.27, -0.88, -2.15], ["O", -0.08, 1.53, -2.22], ["O", 2.7, -0.23, -0.07], ["O", -1.24, -0.9, -2.27], ["O", 1.2, -2.47, -0.06], ["La", -1.29, -2.42, -0.16], ["O", 1.52, 0.63, 2.2], ["O", -1.57, 2.27, -0.1], ["O", -2.02, -1.33, 1.56], ["O", 0.18, -1.68, 2.35], ["O", -2.89, -0.08, -0.25], ["O", 0.0, 2.87, 2.03]]}}}, "notes": {"on all the methods": ["Charges from +3 to −3 were calculated, in a supercell of 80 atoms whose images lie 10.7 Å apart. There, at one mean-value k-point, away from Γ, VASP relaxed 117 defect structures with PBEsol, and then, with r²SCAN, the best at each charge that the defect held. A relaxation stops, often at its first step in the second functional, once it is predicted to gain under 4 meV more in the first or 8 meV in the second (16 after its first step), and that gain is counted. One that runs out of steps may have up to 50 meV left. The size correction (after Kumagai and Oba) uses a static permittivity of 26 to 29 by axis. Of the structures in PBEsol, 72 began from random places, at charges of +3, +2, +1, 0, −1 and −3, and eleven of these came to no usable end. Where PBEsol left other forms near the best there, the lowest few were relaxed in r²SCAN too. Last, 18 in PBEsol began from the best structure of a nearby charge. That stage found no clearly lower state that is counted. Since the first supercell's size can decide between close structures, five more of them, at charges of +2, 0 and −1, were relaxed in r²SCAN in a larger one too. No clearly lower state came of that. After all that, one more structure was supplied, since other runs of ours suggested a lower state or a further stable charge. At −3 there was one that we had reached by relaxations, at this charge or others, from a starting structure with the guest in a host atom's place and that atom beside it. That one was relaxed in r²SCAN in the first supercell and, if it was sound there, in the larger one, which decides. That lowered r²SCAN's own state by 0.40 eV at −3. Each form that we had reached so was also tried in PBEsol at any nearby charge where it seemed promising, and only the best were supplied.", "But for what was supplied, only its likeliest places and some random ones were calculated, so a lower one may have been missed.", "A guest that takes a host atom's site, and leaves that atom between the others, can count as this defect too, but the search often misses such forms. The values aren't compared with those of the two as separate defects, which may cost less.", "At a charge of −3 it has in effect taken one O's site in the first supercell, so the atom without a site is the host's.", "Only the nearest neighbours are listed, so longer bonds may be left out.", "Every value leaves out spin–orbit coupling, which in r²SCAN hardly changes the host's gap.", "The host was relaxed with its symmetry kept. On a coarser k-mesh that both codes took, VASP's gap with the supercell's PAW files differs from our DFT code's in HSE06 by +0.005 eV (+0.1%), and in DD-RSH-CAM by +0.012 eV (+0.2%).", "DD-RSH-CAM's share of exact exchange comes from the electronic permittivity in r²SCAN, and wasn't made self-consistent. Fitted to the screening in the random-phase approximation on r²SCAN's bands, its inverse range is 1.53 Å⁻¹.", "The search can still miss a lower structure. In 91 settled defects of a random sample, twelve further random starting structures at each charge that they held lowered the least energy at some Fermi level by over 0.1 eV in 11, in r²SCAN's first supercell. The median of those falls was 0.4 eV (17% of the gap), and the largest 1.9 eV. Counting unstable charges too, 27 of 424 states fell by over 0.1 eV. This record's values include no such further random structures.", "To scale any error here, 0.1 eV is 1.9% of this crystal's gap in HSE06. The tests and other runs of ours that the methods' notes cite mostly used earlier builds of the programs."], "on r²SCAN": ["Aligned by the mean electrostatic potential, HSE06's valence-band top lies 0.78 eV below r²SCAN's, and its conduction-band bottom 0.14 eV above r²SCAN's, whose gap is 4.39 eV with the supercell's settings. Unless it is said below, a deep level stays put while those edges move, so its depth changes by that edge's shift.", "With r²SCAN, VASP also relaxed the states that are stable or nearly so in a larger supercell, of 200 atoms whose images lie 14.2 Å apart, and corrected them likewise. That changed their energies by −0.02 eV at +3, −0.07 eV at +2, −0.01 eV at +1, −0.14 eV at 0, −0.22 eV at −1, −0.49 eV at −2 and −0.23 eV at −3. The results include those changes, while the structures and the relaxation that follows a capture are the first cell's. Any other charge takes the change of the nearest one that was repeated. Counting from the valence-band top, the first cell alone gave (+3/+2) at 0.89 eV; (+2/+1) at 1.69 eV; (+1/0) at 1.88 eV; (0/−1) at 2.73 eV; (−1/−3) at 4.13 eV. A still larger cell might move (+1/0) and the formation energy by up to as much again, either way.", "The level (−1/−3) takes more than one electron at once (negative U), and there the charge −2 lies 1.06 eV higher.", "At a charge of −3, it has 2 Al at 1.91 Å and 4 La at 2.48 to 2.75 Å, and one O atom has moved 2.9 Å away from it. At a charge of −1, it has 1 O at 1.43 Å, and one O atom has moved 1.1 Å away from it. At a charge of 0, with one unpaired electron and 55% of the atoms' spin on one N, it has 1 O at 1.34 Å, and one O atom has moved 0.9 Å away from it. At a charge of +1, it has 2 O at 1.46 to 1.49 Å. At a charge of +2, with one unpaired electron and 63% of the atoms' spin on one N and one O, it has 2 O at 1.37 Å.", "From its element at 0 K, whatever else that would form, it costs 1.03 eV less.", "At a charge of 0 the defect can capture an electron from the conduction-band bottom, which frees 2.67 eV. The atoms then move, by 2.5 amu^½ Å in mass-weighted distance, and give 1.15 eV to phonons, so the emission peaks at 1.51 eV. Of that relaxation, 0.39 eV is the correction for the cell's size, mostly for the ions' polarisation beyond it. The motion and its forces are only those within the cell. By the forces that set off that motion, the phonons' mean energy is 82 meV, and so the Huang–Rhys factor is 14. That makes the band 0.73 eV wide at half its height in the cold, and 0.76 eV at 300 K. The two states' parabolas cross 0.50 eV up, which is the classical barrier to capture without light. Any error in HSE06's gap passes into these energies. Stiff modes rule the phonons' mean energy, so the Huang–Rhys factor is a lower bound. In our tests of an earlier version of this method in GaN, emission peaks were 0.15 to 0.9 eV too low, or 4 to 26% of its gap.", "At a charge of −3 at least one starting structure didn't settle, or moved atoms too far out for this cell, and is left out. Much of the conduction-band bottom lies on La, whose 4f levels r²SCAN misplaces, so the defect's levels are less sure than usual. The study stops at a charge of +3, though the defect may have more electrons to lose. So a level may be missing, and the formation energy too high where the Fermi level is low.", "With the Fermi level at the valence-band top, the formation energy is 14.71 eV at a charge of −2. By these runs that charge is never stable.", "N₂ is taken as no richer than at 1000 K and 1 bar, and all else is at 0 K.", "The charge +1 is stable by only 0.01 eV, which is within this method's error, so it may not be stable at all. Its structure at a charge of +3 isn't described here, and may differ by bonds that are broken or made. HSE06 often makes so wide a gap too narrow, by a few tenths of an eV or, in the widest, by over 2 eV, so levels may lie further from one edge or both than is given, and one just inside the true gap may be missed. The edges' error also passes into the formation energies of charged states, and of those with a shallow or localised carrier.", "The chemical potentials rest on energies at 0 K in r²SCAN, by our DFT code, of the elements, the host and any competing phases, each relaxed within its symmetry and searched for lower magnetic states in small cells. Those phases were picked from lists of known and predicted crystals by earlier calculations and learned potentials' estimates, so one may have been missed. Unmeasured cells that seem to be only the host with a little of the guest weren't counted."], "on HSE06": ["Our DFT code then relaxed the perfect cell and nine of the defect's structures in HSE06, on the same lattice. The perfect cell's atoms moved by up to 0.03 Å, which gained 0.03 eV, and the defect's structures were given the same moves beforehand. The valence-band top and the gap of 5.48 eV are HSE06's by our DFT code for the crystal's own cell, whose atoms were relaxed likewise, but on a k-mesh and with its symmetry kept. That widened the gap by 0.16 eV.", "At each structure's end our DFT code searched for a lower electronic state, with the net spin free. The atoms were held in that search, so it can miss a state that is lower only once they have moved. For the states that count it found none more than 0.03 eV lower.", "Last, this hybrid relaxed the defect straight from each supplied structure. At −3 that gave the state that counts, whose gain on relaxing is from there.", "With r²SCAN, VASP also relaxed the states that are stable or nearly so in a larger supercell, of 200 atoms whose images lie 14.2 Å apart, and corrected them likewise. That changed their energies by −0.02 eV at +3, −0.07 eV at +2, −0.01 eV at +1, −0.14 eV at 0, −0.22 eV at −1, −0.49 eV at −2 and −0.23 eV at −3. HSE06 wasn't run in that cell, and its energies at those charges are given the same changes. A still larger cell might move a level by up to as much again, either way. Any other charge takes the change of the nearest one that was repeated.", "As the Fermi level rises through the gap, the defect's charge goes from +3 to +2, then 0, then −1, then −3. (+3/+2) lies 1.22 eV above the valence-band top and 4.26 eV below the conduction-band bottom. (+2/0) lies 1.83 eV above the valence-band top and 3.65 eV below the conduction-band bottom. It takes more than one electron at once, but there the charge +1 lies 0.02 eV higher, so near that a negative U isn't shown. (0/−1) lies 2.67 eV above the valence-band top and 2.81 eV below the conduction-band bottom. (−1/−3) lies 4.17 eV above the valence-band top and 1.31 eV below the conduction-band bottom. It takes more than one electron at once (negative U), and there the charge −2 lies 1.25 eV higher.", "Counting from the valence-band top, the study from r²SCAN's energies, in HSE06's gap of 5.32 eV on r²SCAN's structure, has (+3/+2) at 0.84 eV; (+2/+1) at 1.75 eV; (+1/0) at 1.75 eV; (0/−1) at 2.65 eV; (−1/−3) at 4.13 eV.", "At a charge of −3, it has 2 Al at 1.91 Å and 4 La at 2.46 to 2.76 Å, and one O atom has moved 3.0 Å away from it. At a charge of −1, it has 1 O at 1.41 Å, and one O atom has moved 1.1 Å away from it. At a charge of 0, with one unpaired electron and 75% of the atoms' spin on one N and one O, it has 1 O at 1.31 Å, and one O atom has moved 0.9 Å away from it. At a charge of +2, with one unpaired electron and 80% of the atoms' spin on one N and two O, it has 2 O at 1.33 Å. At a charge of +3, it has 3 O at 1.38 to 1.41 Å.", "The defect's own relaxation in HSE06 gained 0.07 eV at +3, 0.06 eV at +2, 0.05 eV at +1, 0.02 eV at 0, 0.02 eV at −1, 0.06 eV at −2 and 0.03 eV at −3.", "At a charge of 0 the defect can capture an electron from the conduction-band bottom, which frees 2.81 eV. The atoms then move, by 2.6 amu^½ Å in mass-weighted distance, and give 1.23 eV to phonons, so the emission peaks at 1.58 eV. Of that relaxation, 0.40 eV is the correction for the cell's size, mostly for the ions' polarisation beyond it. The motion and its forces are only those within the cell. By the forces that set off that motion, the phonons' mean energy is 90 meV, and so the Huang–Rhys factor is 14. That makes the band 0.79 eV wide at half its height in the cold, and 0.81 eV at 300 K. The two states' parabolas cross 0.51 eV up, which is the classical barrier to capture without light. Any error in HSE06's gap passes into these energies. Stiff modes rule the phonons' mean energy, so the Huang–Rhys factor is a lower bound. This hybrid's light, as it's calculated here, wasn't checked against measurement.", "At a charge of −3 at least one starting structure didn't settle, or moved atoms too far out for this cell, and is left out. Much of the conduction-band bottom lies on La, whose 4f levels r²SCAN misplaces, so the defect's levels are less sure than usual. The study stops at a charge of +3, though the defect may have more electrons to lose. So a level may be missing where the Fermi level is low.", "HSE06 often makes so wide a gap too narrow, by a few tenths of an eV or, in the widest, by over 2 eV, so levels may lie further from one edge or both than is given, and one just inside the true gap may be missed."], "on DD-RSH-CAM": ["Our DFT code then relaxed the perfect cell and nine of the defect's structures in DD-RSH-CAM, on the same lattice. The perfect cell's atoms moved by up to 0.02 Å, which gained 0.02 eV, and the defect's structures were given the same moves beforehand. The valence-band top and the gap of 6.42 eV are DD-RSH-CAM's by our DFT code for the crystal's own cell, whose atoms were relaxed likewise, but on a k-mesh and with its symmetry kept. That widened the gap by 0.10 eV. DD-RSH-CAM's share of exact exchange falls from 100% at short range to 23% at long range, which is the inverse of the crystal's electronic permittivity, and is half way between at 0.3 Å.", "At each structure's end our DFT code searched for a lower electronic state, with the net spin free. The atoms were held in that search, so it can miss a state that is lower only once they have moved. For the states that count it found none more than 0.03 eV lower.", "Last, this hybrid relaxed the defect straight from each supplied structure. At −3 that gave the state that counts, whose gain on relaxing is from there.", "With r²SCAN, VASP also relaxed the states that are stable or nearly so in a larger supercell, of 200 atoms whose images lie 14.2 Å apart, and corrected them likewise. That changed their energies by −0.02 eV at +3, −0.07 eV at +2, −0.01 eV at +1, −0.14 eV at 0, −0.22 eV at −1, −0.49 eV at −2 and −0.23 eV at −3. DD-RSH-CAM wasn't run in that cell, and its energies at those charges are given the same changes. A still larger cell might move a level by up to as much again, either way. Any other charge takes the change of the nearest one that was repeated.", "As the Fermi level rises through the gap, the defect's charge goes from +3 to +2, then 0, then −1, then −3. (+3/+2) lies 2.00 eV above the valence-band top and 4.42 eV below the conduction-band bottom. (+2/0) lies 2.55 eV above the valence-band top and 3.87 eV below the conduction-band bottom. It takes more than one electron at once (negative U), and there the charge +1 lies 0.14 eV higher. (0/−1) lies 3.52 eV above the valence-band top and 2.89 eV below the conduction-band bottom. (−1/−3) lies 5.02 eV above the valence-band top and 1.40 eV below the conduction-band bottom. It takes more than one electron at once (negative U), and there the charge −2 lies 1.28 eV higher.", "Counting from the valence-band top, the study from r²SCAN's energies, in HSE06's gap of 5.3 eV, has (+3/+2) at 0.84 eV; (+2/+1) at 1.75 eV; (+1/0) at 1.75 eV; (0/−1) at 2.65 eV; (−1/−3) at 4.13 eV. That puts (+3/+2) 4.48 eV, (+2/+1) 3.57 eV, (+1/0) 3.57 eV, (0/−1) 2.67 eV and (−1/−3) 1.19 eV below HSE06's conduction-band bottom.", "At a charge of −3, it has 2 Al at 1.91 Å and 4 La at 2.47 to 2.76 Å, and one O atom has moved 3.0 Å away from it. At a charge of −1, it has 1 O at 1.41 Å, and one O atom has moved 1.1 Å away from it. At a charge of 0, with one unpaired electron and 55% of the atoms' spin on one N, it has 1 O at 1.30 Å, and one O atom has moved 0.9 Å away from it. At a charge of +2, with one unpaired electron and 46% of the atoms' spin on one N, it has 2 O at 1.32 Å. At a charge of +3, it has 3 O at 1.38 Å.", "The defect's own relaxation in DD-RSH-CAM gained 0.13 eV at +3, 0.13 eV at +2, 0.08 eV at +1, 0.03 eV at 0, 0.03 eV at −1, 0.07 eV at −2 and 0.05 eV at −3.", "At a charge of −1 the defect can capture a hole from the valence-band top, which frees 3.52 eV. The atoms then move, by 2.7 amu^½ Å in mass-weighted distance, and give 1.36 eV to phonons, so the emission peaks at 2.17 eV. Of that relaxation, 0.43 eV is the correction for the cell's size, mostly for the ions' polarisation beyond it. The motion and its forces are only those within the cell. By the forces that set off that motion, the phonons' mean energy is 87 meV, and so the Huang–Rhys factor is 16. That makes the band 0.81 eV wide at half its height in the cold, and 0.84 eV at 300 K. The two states' parabolas cross 0.86 eV up, which is the classical barrier to capture without light. Any error in DD-RSH-CAM's gap passes into these energies. Stiff modes rule the phonons' mean energy, so the Huang–Rhys factor is a lower bound. This hybrid's light, as it's calculated here, wasn't checked against measurement.", "At a charge of −3 at least one starting structure didn't settle, or moved atoms too far out for this cell, and is left out. Much of the conduction-band bottom lies on La, whose 4f levels r²SCAN misplaces, so the defect's levels are less sure than usual. The study stops at a charge of +3, though the defect may have more electrons to lose. So a level may be missing where the Fermi level is low.", "In our tests on oxides of Zn, Cd or main-group metals, DD-RSH-CAM's gap was usually wider than the measured one, in nine of them by 0.7 eV on average. So this gap may be too wide, and levels may lie nearer one edge or both than is given."]}, "run_times": ["HSE06 single point, with a search for lower states, in our DFT code, 2 runs (80 to 81 atoms): 176 to 320 s each on 8 vCPUs (AMD EPYC, Intel Xeon).", "HSE06 relaxation, with a search for lower states, in our DFT code, 9 runs (80 to 81 atoms): 434 to 1,996 s each on 8 vCPUs (AMD EPYC, Intel Xeon).", "HSE06 band edges of the host in our DFT code (10 atoms): 9 s on 16 vCPUs (AMD EPYC).", "HSE06 relaxation of the host's own cell in our DFT code (10 atoms): 35 s on 8 vCPUs (Intel Xeon).", "HSE06 band edges of the host in our DFT code (10 atoms): 36 s on 8 vCPUs (Intel Xeon).", "DD-RSH-CAM single point, with a search for lower states, in our DFT code, 2 runs (80 to 81 atoms): 646 to 843 s each on 8 vCPUs (AMD EPYC, Intel Xeon).", "DD-RSH-CAM relaxation, with a search for lower states, in our DFT code, 9 runs (80 to 81 atoms): 672 to 3,162 s each on 8 vCPUs (AMD EPYC, Intel Xeon).", "DD-RSH-CAM band edges of the host in our DFT code (10 atoms): 19 s on 16 vCPUs (AMD EPYC).", "DD-RSH-CAM relaxation of the host's own cell in our DFT code (10 atoms): 54 s on 8 vCPUs (Intel Xeon).", "DD-RSH-CAM band edges of the host in our DFT code (10 atoms): 38 s on 8 vCPUs (AMD EPYC).", "HSE06 relaxation, with a search for lower states, in our DFT code (81 atoms): 19 s on one H100.", "DD-RSH-CAM relaxation, with a search for lower states, in our DFT code (81 atoms): 33 s on one H100.", "HSE06 single point of a reference in our DFT code (2 atoms): 6 s on 8 vCPUs (AMD EPYC).", "r²SCAN single point, with a search for lower states, in our DFT code, 7 runs (80 to 81 atoms): 42 to 110 s each on 8 vCPUs (AMD EPYC, AMD EPYC 9755, Intel Xeon).", "r²SCAN single point of a reference in our DFT code (2 atoms): 3 s on 8 vCPUs (AMD EPYC).", "G₀W₀ of the host in our DFT code (10 atoms): 23 s on 16 vCPUs (Intel Xeon).", "G₀W₀ of a doped supercell in our DFT code, 3 runs (81 atoms): 199 to 273 s each on 16 vCPUs (AMD EPYC, Intel Xeon)."]}